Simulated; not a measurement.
{"formula": "Th7Rh3", "space_group": "P6_3mc", "property": "plasma frequency and Fermi velocity", "method": {"name": "r²SCAN", "program": "The DFT code and BoltzTraP2 26.3.1", "known_error": "In our tests on 28 metals, its plasma frequencies missed the measured ones by 13% in the median and were mostly too high, most of all in the magnets Fe and FeSn, at 1.7 and 2.6 times the measured."}, "notes": ["BoltzTraP2 interpolated the bands from 600 irreducible k-points. The sums over the Fermi surface are at 300 K, without spin–orbit coupling. The plasma frequency is Drude's, unscreened. All electrons are taken to have one mean free path λ, which isn't calculated. Correlations that make electrons heavier are left out."], "structure": {"cell": {"a": 9.999, "c": 6.303}, "sites": [["Th", "2b", "1/3", "2/3", 0], ["Th", "6c", 0.1276, 0.8724, 0.1743], ["Th", "6c", 0.4573, 0.5427, 0.4707], ["Rh", "6c", 0.1855, 0.8145, 0.726]], "relaxed_in": "r²SCAN", "starting_structure": "a measured one from the Crystallography Open Database"}, "values": {"plasma_frequency_eV": 2.06, "rms_fermi_velocity_1e5_m_per_s": 2.03, "resistivity_times_mean_free_path_1e-16_ohm_m2": 25.6, "lowest_plasma_frequency_eV": 2.0, "highest_plasma_frequency_eV": 2.18, "resistivity_times_mean_free_path_along_best_axis_1e-16_ohm_m2": 22.8, "resistivity_times_mean_free_path_along_worst_axis_1e-16_ohm_m2": 27.3}, "ground_state": {"method": "r²SCAN", "program": "dft", "energy_above_hull_meV_per_atom": 0, "magnetic_order": "none"}, "notes_on_the_results": {"notes": ["The plasma frequency is 2.00 eV in the ab plane and 2.18 along c, with a root mean square of 2.06. On their own k-mesh, these sums have 1.08 states per eV and atom at the Fermi level.", "The resistivity times λ is 27.3 × 10⁻¹⁶ Ω m² in the ab plane and 22.8 along c, with a harmonic mean of 25.6."]}, "run_times": {"this_property": ["r²SCAN single point with band energies, 9 runs (20 atoms, 112 k-points): from 27 s (bands at 25 k-points) to 2.9 min (bands at 600 k-points) on 16 vCPUs (AMD EPYC), summing to 17 min.", "BoltzTraP2, band interpolation and Boltzmann transport, 5 runs (20 atoms, 14 bands): from 2 s (25 irreducible k-points) to 9 s (600 irreducible k-points) on 4 vCPUs (AMD EPYC), summing to 23 s.", "Together these used 4.6 vCPU-hours."]}}